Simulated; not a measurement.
{"property": "core-level binding energies and their shifts (XPS)", "surface": "bare Mo(110)", "species": "CO (carbon monoxide), adsorbed whole. Its C is bonded to 3 Mo of the surface; its O is bonded to 2 Mo of the surface.", "structure_from": "r²SCAN+rVV10 in our DFT code relaxed it, after a search with a learned potential. It's the lowest structure found in which the adsorbate stays whole, and its reactions, which may lead lower, weren't searched for. In that functional it lies at -2.19 eV from the clean slab and the free adsorbate.", "series": ["Core levels after adsorption of light diatomic gases on bare Mo(110), changing the molecule", "Core levels after adsorption of CO on the close-packed faces of bare metals, changing the metal", "Core levels after adsorption of CO on the metals, nitrides and oxides that meet in selective deposition, changing the surface"], "slab": "The slab was cut from the bulk crystal, with 4 atomic layers. The lowest 2 are held at the bulk's places. Here its cell has 64 Mo, C and O in all, on 1.12 nm², which makes 0.89 of the added species per nm².", "definition": "A binding energy is the energy that takes one electron out of that atom's core shell, with the other electrons relaxed and the nuclei held, as in the main line of an X-ray photoelectron spectrum (XPS). It counts from the Fermi level. For a shift from a gas, the clean face's work function is added. A shift is this line less the other, so that a positive one is a higher binding energy. Its initial-state part is the change in the depth of the shell's Kohn–Sham level without a hole, and its final-state part is the rest, which is negative where the hole is better screened. Satellites, multiplets and vibrations are left out.", "method": "Plane-wave PAW DFT in VASP 6.6.1, in r²SCAN, RPBE and PBEsol, all on that one structure, with a cutoff of 450 eV, real-space projectors, Gaussian smearing of 0.15 eV, a Γ-centred 3×3 mesh, and the Coulomb kernel cut off across the vacuum. The PAW files are Mo_sv, C and O. Each energy is the difference of two self-consistent total energies, with and without the hole (ΔSCF). The hole is spherical and has no spin, and the rest of the core is frozen. The runs have no spin. The electron goes to the Fermi level. Our own classical correction, for a charge and its mirror image with the calculated dipole, takes out the repulsion of the hole's periodic images. Charges are Bader's, from critic2, and count the hole's own. They're only a rough guide to a shift, since a hole makes its atom's basin swell, and the border between two atoms of one element moves easily. So a species' gain of Bader electrons overstates what the hole draws from the slab, most of all where its atom is bonded to the surface. A bond here is a distance within about 0.4 Å of the sum of two covalent radii.", "scale": "The calculation gives only differences, so each functional is made to match one measured line of each element, which no shift depends on: O 1s at 539.9 eV in H2O gas (as given by Ozaki et al., 2016); C 1s at 290.84 eV in CH4 gas (as given by Wang and Chong, 2025); Mo 3d5/2 at 227.9 eV from the Fermi level in molybdenum (as given by the X-Ray Data Booklet).", "known_errors": "Our lab check was on faces of metals, clean and with atoms or small molecules. r²SCAN missed 19 measured shifts of the substrate's own top atoms by 0.07 eV on average, or 20% of their mean size (RPBE by 0.06 eV and PBEsol by 0.06 eV), and by 0.1 at most, and had the right sign in 15 of the 15 of 0.2 eV or more. It missed 34 binding energies by 0.20 eV on average, or 0.05% (RPBE by 0.26 eV and PBEsol by 0.27 eV), and by 0.7 at most. In a change of those from one species or surface to another it missed by 0.29 eV, or 23% of the changes' mean size. That met our own marks. On the molecules by which we chose the PAW files, r²SCAN's shifts differed on average from those of all-electron PySCF, whose whole core relaxes, by 0.03 eV for O (2%; 8 molecules; 0.05 eV in the final-state part alone), 0.05 eV for C (1%; 10 molecules; 0.03 eV in the final-state part alone) and 0.17 eV for Mo (3%; 4 molecules; 0.04 eV in the final-state part alone). In tests on Al, Cu or Ru, a line moved by 0.02 eV on average and 0.07 at most with the holes twice as far apart, at the same coverage (6 holes, in PBEsol); by 0.01 eV on average and 0.02 at most with a finer k-mesh (6 holes, in PBEsol); by 0.04 eV on average and 0.14 at most with a cutoff of 600 eV and exact projectors (6 holes, in r²SCAN). At the top of a tall species the holes' distance moved one by 0.11 eV. No thicker slab of a metal was tested. No shift of a surface species from a free molecule was checked against measurements, and such a one also has the error of the face's vacuum level. The lines are for this coverage, and include the field of the species in the other cells. In three PBEsol tests outside metals, a quarter of the coverage moved a line by 0.14 to 0.37 eV, or 14 to 27% of the species' change to the vacuum level. A line also depends on its structure: bonds 0.02 Å shorter moved one molecule's Hf 4f by 0.22 eV.", "substrate": {"about": "Its own lines are of a hole in a supercell of 64 atoms of the bulk crystal, at the slab's calculated lattice. The scales' crystals have lattices of their own, so even a pure metal's line can differ a little from the one that sets its scale.", "binding_energy_eV": {"Mo 3d5/2": {"r²SCAN": 227.9, "RPBE": 227.9, "PBEsol": 227.9}}, "clean_face's_work_function_eV": {"r²SCAN": 4.63, "RPBE": 4.45, "PBEsol": 4.74}, "work_function_with_the_species_in_r²SCAN_eV": 4.72}, "lines": [{"line": "O 1s", "atom": "O1", "which_is": "O in CO, bonded to C, and to 2 Mo of the surface", "atoms_like_it_with_itself": 1, "bond_lengths_ang": {"C": [1.27], "surface Mo": [2.29, 2.37]}, "height_over_the_clean_face's_outermost_heavy_atom_ang": 1.9, "binding_energy_eV": {"r²SCAN": 531.64, "RPBE": 531.65, "PBEsol": 531.82}, "shifts": [{"from": "free CO's O bonded to C", "eV": {"r²SCAN": -6.37, "RPBE": -6.45, "PBEsol": -6.18}, "initial-state_part_in_r²SCAN_eV": -0.65, "final-state_part_in_r²SCAN_eV": -5.72}], "in_r²SCAN": {"bader_charge_without_and_with_the_hole_e": [-1.19, -0.79], "species'_gain_of_bader_electrons_with_the_hole": 0.86, "correction_for_the_hole's_images_already_included_eV": 0.0}}, {"line": "C 1s", "atom": "C2", "which_is": "C in CO, bonded to O, and to 3 Mo of the surface", "atoms_like_it_with_itself": 1, "bond_lengths_ang": {"O": [1.27], "surface Mo": [1.96, 2.28, 2.32]}, "height_over_the_clean_face's_outermost_heavy_atom_ang": 1.4, "binding_energy_eV": {"r²SCAN": 284.57, "RPBE": 284.59, "PBEsol": 284.81}, "shifts": [{"from": "free CO's C bonded to O", "eV": {"r²SCAN": -7.14, "RPBE": -7.08, "PBEsol": -6.84}, "initial-state_part_in_r²SCAN_eV": -0.27, "final-state_part_in_r²SCAN_eV": -6.87}], "in_r²SCAN": {"bader_charge_without_and_with_the_hole_e": [0.07, -0.52], "species'_gain_of_bader_electrons_with_the_hole": 1.1, "correction_for_the_hole's_images_already_included_eV": 0.0}}, {"line": "Mo 3d5/2", "atom": "Mo3", "which_is": "surface Mo bonded to 10 Mo, and to C and O of the species", "atoms_like_it_with_itself": 2, "bond_lengths_ang": {"Mo": "2.66 to 3.16", "species C": [2.28], "species O": [2.29]}, "height_over_the_clean_face's_outermost_heavy_atom_ang": 0.1, "binding_energy_eV": {"r²SCAN": 227.82, "RPBE": 227.8, "PBEsol": 227.8}, "shifts": [{"from": "the substrate's own line", "eV": {"r²SCAN": -0.08, "RPBE": -0.1, "PBEsol": -0.09}, "initial-state_part_in_r²SCAN_eV": 0.04, "final-state_part_in_r²SCAN_eV": -0.12}], "in_r²SCAN": {"bader_charge_without_and_with_the_hole_e": [0.25, -0.18], "range_of_the_like_atoms'_initial-state_shifts_from_this_one_eV": [0.0, 0.08], "correction_for_the_hole's_images_already_included_eV": 0.0}}, {"line": "Mo 3d5/2", "atom": "Mo4", "which_is": "surface Mo bonded to 10 Mo, and to C of the species", "atoms_like_it_with_itself": 1, "bond_lengths_ang": {"Mo": "2.69 to 3.16", "species C": [1.96]}, "height_over_the_clean_face's_outermost_heavy_atom_ang": 0.0, "binding_energy_eV": {"r²SCAN": 227.78, "RPBE": 227.76, "PBEsol": 227.75}, "shifts": [{"from": "the substrate's own line", "eV": {"r²SCAN": -0.11, "RPBE": -0.13, "PBEsol": -0.14}, "initial-state_part_in_r²SCAN_eV": -0.08, "final-state_part_in_r²SCAN_eV": -0.03}], "in_r²SCAN": {"bader_charge_without_and_with_the_hole_e": [0.32, -0.15], "correction_for_the_hole's_images_already_included_eV": 0.0}}], "agreement_of_the_functionals": {"shifts_whose_sign_they_agree_on": 3, "shifts_whose_sign_they_disagree_on": 0, "other_shifts_within_0.1_eV_of_zero_in_one_or_more": 1, "their_mean_span": "0.15 eV, or 5% of the shifts' mean size"}, "clean_face's_top_atoms'_binding_energies_in_r²SCAN_eV": ["Mo bonded to 10 Mo, 0.0 Å deep: 227.71", "Mo bonded to 14 Mo, 2.1 Å deep: 228.03"], "structure": {"about": "In Å, with z along the outward normal. The atoms with lines are numbered, and the rest of the species and the slab's nearest atoms follow.", "cell_ang": [[10.891, 0.0, 0.0], [-3.63, 10.268, 0.0], [0.0, 0.0, 19.0]], "atoms": ["O1 0.00 0.00 0.00", "C2 1.06 0.45 -0.54", "Mo3 0.38 -1.28 -1.87", "Mo4 2.18 1.32 -1.89", "Mo -0.65 1.34 -1.84", "Mo 1.25 -3.78 -1.92", "Mo 1.26 0.04 -4.06", "Mo -0.55 -2.54 -4.06", "Mo 3.11 2.63 -4.10", "Mo 1.26 3.90 -1.93", "Mo 3.12 -1.27 -1.90", "Mo 4.92 1.31 -1.91", "Mo -2.39 -1.25 -1.95", "Mo 2.17 -2.52 -4.05", "Mo 0.37 2.60 -4.04", "Mo 3.99 0.04 -4.05", "Mo -1.45 0.04 -4.03", "Mo 3.98 3.88 -1.94", "Mo -1.46 -3.82 -1.92"]}, "run_times": ["the ground state of a slab in VASP, in PBEsol and then RPBE and then r²SCAN (66 atoms): 2,558 s on 16 vCPUs (Intel Xeon).", "a core hole of a slab in VASP, in PBEsol and then RPBE and then r²SCAN, 4 runs (66 atoms): 2,056 to 3,139 s each on 16 vCPUs (AMD EPYC, Intel Xeon)."]}